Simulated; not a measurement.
{"formula": "FeIr6Zn", "space_group": "P4/mmm", "property": "Bader charges", "method": {"name": "r²SCAN, with Bader's analysis of the density", "program": "our DFT code", "known_error": "In our tests on over 100 crystals, our DFT code's and VASP's mean charges of an element differed by 0.01 e in the median, and by about 0.3 e at most, in perchlorates, where our DFT code's match a calculation with all the electrons."}, "notes": ["A Bader charge is not an oxidation state: in a salt it's usually smaller, and in an alloy it also counts how the atoms share the space.", "Our own script averages the atoms' charges, and gives any maximum of the density on a bond between two like atoms of a non-metal or metalloid to those atoms.", "Electrons between the atoms, as in an electride, count as an atom's unless the density has a maximum there.", "The values leave out spin–orbit coupling.", "The remaining notes are on the crystal's structure and ground state.", "r²SCAN puts the magnetic metals Cr, Fe and Co too low in energy beside many of their compounds, so one that has been made can seem unstable, most of all where that element is among its competing phases.", "r²SCAN can give a metal moments that are too large, or that the real one lacks, and can choose the wrong order."], "values": {"mean_charges_e": {"Fe": 0.93, "Ir": -0.28, "Zn": 0.74}, "mean_basin_volumes_Å3": {"Fe": 8.9, "Ir": 15.5, "Zn": 9.2}}, "structure": {"cell": {"a": 3.821, "c": 7.631}, "sites": [["Fe", "1a", 0, 0, 0], ["Ir", "1c", 0.5, 0.5, 0], ["Ir", "1d", 0.5, 0.5, 0.5], ["Ir", "4i", 0, 0.5, 0.2458], ["Zn", "1b", 0, 0, 0.5]], "relaxed_in": "r²SCAN", "starting_structure": "a calculated one from the Alexandria database"}, "ground_state": {"method": "r²SCAN", "program": "our DFT code", "energy_above_hull_meV_per_atom": 99, "magnetic_order": "antiferromagnetic"}, "run_times": {"this_property": ["Our DFT code, r²SCAN single point with Bader charges (16 atoms, 400 k-points, spin-polarised): 21 s on 16 vCPUs (AMD EPYC)."]}}